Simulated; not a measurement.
{"material": "PdCu₃ on InAs(001)", "family": "metallic compounds on III–V and II–VI semiconductors", "design": {"semiconductor": "InAs", "face": "(001)", "contact": "PdCu3"}, "name": "PdCu₃ on InAs(001)", "semiconductor": "InAs", "semiconductor_face": "(001)", "contact": "PdCu3", "contact_structure": "relaxed from COD 5910109", "contact_space_group": "Pm-3m", "spin": "none, so any magnetic order is left out", "terminating_element": null, "segregated_element": null, "method": "Periodic cells of alternating semiconductor and contact, each with two interfaces and its own orientation of the contact, which takes the strain. The learned potential PET-MAD chose each cell's endings and arrangement. Our DFT code then relaxed all but the semiconductor's middle in r²SCAN (PAW, 480 eV). A barrier joins r²SCAN's Fermi level to the bulk's HSE06 band edges through the electrostatic potential in that middle, with spin–orbit coupling in the valence edge. It and the interface energy are means of the cell's two interfaces. The interface energy is against the bulk semiconductor and the strained contact, whose strain energy is the learned potential's, at the chemical potentials given, which are in the middle of any range that is left free, and against the pure element for any added atoms. That with no reservoir has each cell at the potentials that favour it least, of those that the two crystals allow. A relaxation has settled once its forces are under 0.12 eV/Å and the next step promises under 0.03 eV, or once they are under 0.35 eV/Å and two steps have gained under 0.03 eV.", "check_against_measurements": {"summary": "This method failed its comparison with measurements on such contacts. Against 47 published barriers of cleanly laid contacts on III–V crystals, nearly all pure metals and two on an antimony-covered face, it was 0.30 eV off (root mean square), and 0.19 eV too low on average. The difference between two contacts on one crystal was 0.22 eV off, which is worse than the 0.17 eV of predicting none, though the difference between two semiconductors under one metal did beat that. These compounds, the ordered alloys and interface energies are unchecked. So these values are this method's, and aren't known to be a real contact's.", "properties": {}}, "notes": ["arsenic's chemical potential is against its layers as r²SCAN relaxed them, which lie much further apart than in grey arsenic", "every interface is clean and at 0 K; the search lets the outer 3 to 4 Å of each crystal mix, which for a reactive metal can take up most or all of the contact, as that may be only 11 Å thick", "the search is short and can miss the lowest arrangement, and the barriers have no image lowering or band bending", "the k-mesh is shifted to leave out the zone's centre, so states at a band's very edge aren't sampled; a negative barrier means that the Fermi level lies in the band, and its size is rough", "VASP supplied the band edges' small steps from the k-mesh to the true extrema, and the spin–orbit shift"], "caution": "Some of these results are doubtful; see the notes after them.", "electron_barrier_eV": -0.34, "hole_barrier_eV": 0.59, "hse06_band_gap_eV": 0.25, "interface_energy_J_per_m2": 0.67, "interface_energy_with_no_reservoir_J_per_m2": 0.85, "values_are": "means over the cells", "cells_without_a_result": 0, "barrier_standard_error_eV": 0.08, "barrier_standard_error_is": "from the 0.14 eV by which such a contact's cells usually scatter", "chemical_potentials_against_the_elements_eV": {"In": -0.39, "As": -0.39, "Pd": -0.2, "Cu": -0.07}, "cells": [{"contact_face": "(100)", "contact_strains_percent": [5.2, 5.2], "area_angstrom2": 74.6, "formula": "As33Cu65In32Pd28", "electron_barrier_eV": -0.24, "hole_barrier_eV": 0.49, "interface_energy_J_per_m2": 0.59, "k_mesh": [4, 4, 1], "largest_force_eV_per_angstrom": 0.059, "relaxation_settled": true, "thickest_mixed_layer_angstrom": 0.6, "contact_atoms": 93, "contact_atoms_over_3.6_angstrom_from_the_semiconductors": 66, "structure_from_the_learned_potential": {"lattice_angstrom": [[8.638, 0.0, 0.0], [0.0, 8.638, 0.0], [0.238, -2.249, 40.038]], "species": ["Cu", "Cu", "Cu", "Cu", "Cu", "Cu", "Cu", "Cu", "Cu", "Cu", "Cu", "Cu", "Cu", "Pd", "Cu", "Cu", "Pd", "Pd", "Pd", "Pd", "As", "As", "Pd", "In", "Pd", "In", "In", "In", "As", "As", "As", "As", "In", "In", "In", "In", "As", "As", "As", "As", "In", "In", "In", "In", "As", "As", "As", "As", "In", "In", "In", "In", "As", "As", "As", "As", "In", "In", "In", "In", "As", "As", "As", "As", "In", "In", "In", "In", "As", "As", "As", "As", "In", "In", "In", "In", "As", "As", "As", "As", "In", "In", "In", "In", "Pd", "As", "As", "As", "Pd", "Pd", "Pd", "Cu", "Pd", "Cu", "Cu", "Cu", "Pd", "Cu", "Cu", "Cu", "Cu", "Cu", "Cu", "Cu", "Cu", "Cu", "Cu", "Cu", "Pd", "Cu", "Pd", "Cu", "Pd", "Cu", "Pd", "Cu", "Pd", "Cu", "Cu", "Cu", "Cu", "Cu", "Cu", "Cu", "Cu", "Cu", "Cu", "Cu", "Pd", "Cu", "Pd", "Cu", "Pd", "Cu", "Pd", "Cu", "Pd", "Cu", "Cu", "Cu", "Cu", "Cu", "Cu", "Cu", "Cu", "Cu", "Cu", "Cu", "Pd", "Cu", "Pd", "Cu", "Pd", "Cu", "Pd", "Cu", "Pd", "Cu"], "cartesian_positions_angstrom": [[1.037, 5.102, -15.541], [4.549, 6.821, -15.538], [1.92, 7.685, -15.539], [5.399, 0.792, -15.521], [0.241, 2.522, -15.509], [2.844, 1.666, -15.505], [8.035, 8.54, -15.504], [7.129, 5.972, -15.509], [3.693, 4.197, -15.475], [6.245, 3.368, -15.469], [7.103, 1.6, -13.895], [3.677, 8.57, -13.882], [1.982, 3.436, -13.818], [2.728, 5.977, -13.834], [5.405, 5.063, -13.818], [0.212, 6.86, -13.777], [6.256, 7.698, -13.786], [7.999, 4.284, -13.762], [1.179, 0.777, -13.768], [4.559, 2.435, -13.653], [0.077, 2.463, -12.315], [4.418, 6.85, -12.307], [8.053, 8.62, -11.82], [7.124, 5.997, -11.715], [3.882, 4.395, -11.751], [2.783, 1.823, -11.652], [1.569, 6.426, -11.416], [5.955, 1.977, -11.37], [2.041, 4.173, -9.996], [6.414, 4.189, -9.932], [2.152, 8.564, -9.929], [6.418, 8.372, -9.93], [4.198, 4.378, -8.454], [8.576, 0.065, -8.432], [8.554, 4.294, -8.347], [4.254, 8.604, -8.332], [4.319, 6.453, -6.848], [4.32, 2.191, -6.912], [0.004, 6.506, -6.905], [-0.0, 2.149, -6.847], [6.478, 2.16, -5.344], [6.478, 6.478, -5.344], [2.16, 2.16, -5.344], [2.16, 6.478, -5.344], [6.478, 4.319, -3.818], [6.478, 0.0, -3.818], [2.16, 4.319, -3.818], [2.16, 0.0, -3.818], [0.0, 0.0, -2.29], [0.0, 4.319, -2.29], [4.319, 0.0, -2.29], [4.319, 4.319, -2.29], [0.0, 2.16, -0.764], [0.0, 6.478, -0.764], [4.319, 2.16, -0.764], [4.319, 6.478, -0.764], [2.16, 6.478, 0.764], [2.16, 2.16, 0.764], [6.478, 6.478, 0.764], [6.478, 2.16, 0.764], [2.16, 0.0, 2.29], [2.16, 4.319, 2.29], [6.478, 0.0, 2.29], [6.478, 4.319, 2.29], [4.319, 4.319, 3.818], [4.319, 0.0, 3.818], [0.0, 4.319, 3.818], [0.0, 0.0, 3.818], [4.319, 6.478, 5.344], [4.319, 2.16, 5.344], [0.0, 6.478, 5.344], [0.0, 2.16, 5.344], [6.494, 2.067, 6.801], [6.51, 6.564, 6.881], [2.148, 2.186, 6.894], [2.132, 6.43, 6.89], [6.386, 4.241, 8.272], [6.82, 0.051, 8.447], [1.562, 4.352, 8.472], [2.17, 0.005, 8.418], [4.019, 4.011, 9.297], [4.504, 8.595, 9.593], [0.325, 0.388, 10.33], [7.517, 3.566, 10.541], [2.257, 5.51, 10.715], [4.664, 6.323, 10.997], [8.468, 6.286, 10.986], [3.976, 2.09, 11.234], [6.514, 5.476, 12.413], [8.28, 1.92, 12.408], [4.783, 0.035, 12.426], [2.171, 1.159, 12.602], [1.358, 7.278, 12.64], [5.75, 2.806, 12.622], [7.403, 8.026, 12.613], [0.492, 4.558, 12.626], [3.014, 3.75, 12.743], [3.75, 6.262, 13.078], [7.403, 3.694, 14.244], [6.525, 1.071, 14.251], [3.984, 1.917, 14.286], [8.209, 6.295, 14.313], [1.25, 2.829, 14.327], [0.453, 0.328, 14.314], [5.715, 7.17, 14.323], [4.909, 4.49, 14.318], [3.028, 8.172, 14.394], [1.992, 5.407, 14.432], [4.824, 0.262, 16.036], [7.377, 8.035, 16.04], [1.288, 7.211, 16.035], [3.911, 6.293, 15.914], [6.526, 5.418, 16.026], [0.406, 4.55, 16.088], [3.069, 3.686, 15.968], [5.666, 2.818, 16.019], [8.198, 1.987, 16.035], [2.178, 1.156, 16.063], [6.516, 1.12, 17.764], [5.629, 7.138, 17.712], [3.066, 8.016, 17.694], [2.2, 5.435, 17.678], [8.226, 6.306, 17.74], [7.34, 3.7, 17.76], [4.768, 4.577, 17.703], [3.924, 1.994, 17.72], [1.325, 2.86, 17.724], [0.448, 0.278, 17.748], [4.77, 0.243, 19.412], [7.368, 8.023, 19.428], [1.342, 7.161, 19.41], [3.91, 6.295, 19.422], [6.493, 5.442, 19.438], [0.463, 4.582, 19.424], [3.049, 3.72, 19.42], [5.628, 2.851, 19.439], [8.243, 1.997, 19.447], [2.194, 1.12, 19.412], [6.496, 1.112, 21.106], [5.636, 7.173, 21.129], [3.057, 8.034, 21.124], [2.191, 5.433, 21.135], [8.244, 6.314, 21.12], [7.359, 3.719, 21.129], [4.772, 4.576, 21.143], [3.91, 1.979, 21.114], [1.331, 2.846, 21.133], [0.464, 0.251, 21.119], [4.787, 0.267, 22.825], [7.38, 8.036, 22.841], [1.335, 7.18, 22.826], [3.911, 6.306, 22.826], [6.519, 5.456, 22.828], [0.453, 4.574, 22.802], [3.057, 3.688, 22.844], [5.64, 2.842, 22.83], [8.206, 1.972, 22.816], [2.188, 1.121, 22.826]]}, "structure_relaxed_in_r2scan": {"lattice_angstrom": [[8.638, 0.0, 0.0], [0.0, 8.638, 0.0], [0.239, -2.259, 40.058]], "species": ["Cu", "Cu", "Cu", "Cu", "Cu", "Cu", "Cu", "Cu", "Cu", "Cu", "Cu", "Cu", "Cu", "Pd", "Cu", "Cu", "Pd", "Pd", "Pd", "Pd", "As", "As", "Pd", "In", "Pd", "In", "In", "In", "As", "As", "As", "As", "In", "In", "In", "In", "As", "As", "As", "As", "In", "In", "In", "In", "As", "As", "As", "As", "In", "In", "In", "In", "As", "As", "As", "As", "In", "In", "In", "In", "As", "As", "As", "As", "In", "In", "In", "In", "As", "As", "As", "As", "In", "In", "In", "In", "As", "As", "As", "As", "In", "In", "In", "In", "Pd", "As", "As", "As", "Pd", "Pd", "Pd", "Cu", "Pd", "Cu", "Cu", "Cu", "Pd", "Cu", "Cu", "Cu", "Cu", "Cu", "Cu", "Cu", "Cu", "Cu", "Cu", "Cu", "Pd", "Cu", "Pd", "Cu", "Pd", "Cu", "Pd", "Cu", "Pd", "Cu", "Cu", "Cu", "Cu", "Cu", "Cu", "Cu", "Cu", "Cu", "Cu", "Cu", "Pd", "Cu", "Pd", "Cu", "Pd", "Cu", "Pd", "Cu", "Pd", "Cu", "Cu", "Cu", "Cu", "Cu", "Cu", "Cu", "Cu", "Cu", "Cu", "Cu", "Pd", "Cu", "Pd", "Cu", "Pd", "Cu", "Pd", "Cu", "Pd", "Cu"], "cartesian_positions_angstrom": [[1.008, 5.109, -15.566], [4.562, 6.833, -15.581], [1.911, 7.714, -15.582], [5.415, 0.801, -15.542], [0.229, 2.548, -15.529], [2.839, 1.674, -15.536], [8.015, 8.558, -15.535], [7.122, 5.98, -15.55], [3.675, 4.194, -15.503], [6.244, 3.378, -15.497], [7.107, 1.608, -13.925], [3.677, 8.578, -13.94], [1.967, 3.444, -13.864], [2.71, 6.005, -13.908], [5.371, 5.066, -13.876], [0.206, 6.872, -13.836], [6.271, 7.689, -13.809], [7.955, 4.326, -13.758], [1.175, 0.78, -13.803], [4.556, 2.436, -13.68], [0.086, 2.472, -12.351], [4.406, 6.837, -12.377], [8.104, 8.572, -11.823], [7.09, 6.036, -11.713], [3.718, 4.381, -11.857], [2.768, 1.798, -11.692], [1.576, 6.412, -11.453], [5.968, 2.001, -11.408], [2.068, 4.161, -9.95], [6.433, 4.207, -9.914], [2.156, 8.562, -9.921], [6.448, 8.399, -9.921], [4.22, 4.399, -8.438], [8.585, 0.075, -8.417], [8.565, 4.286, -8.355], [4.273, 8.604, -8.35], [4.322, 6.47, -6.83], [4.322, 2.193, -6.903], [0.008, 6.506, -6.896], [0.001, 2.158, -6.826], [6.478, 2.16, -5.344], [6.478, 6.478, -5.344], [2.16, 2.16, -5.344], [2.16, 6.478, -5.344], [6.478, 4.319, -3.818], [6.478, 0.0, -3.818], [2.16, 4.319, -3.818], [2.16, 0.0, -3.818], [0.0, 0.0, -2.29], [0.0, 4.319, -2.29], [4.319, 0.0, -2.29], [4.319, 4.319, -2.29], [0.0, 2.16, -0.764], [0.0, 6.478, -0.764], [4.319, 2.16, -0.764], [4.319, 6.478, -0.764], [2.16, 6.478, 0.764], [2.16, 2.16, 0.764], [6.478, 6.478, 0.764], [6.478, 2.16, 0.764], [2.16, 0.0, 2.29], [2.16, 4.319, 2.29], [6.478, 0.0, 2.29], [6.478, 4.319, 2.29], [4.319, 4.319, 3.818], [4.319, 0.0, 3.818], [0.0, 4.319, 3.818], [0.0, 0.0, 3.818], [4.319, 6.478, 5.344], [4.319, 2.16, 5.344], [0.0, 6.478, 5.344], [0.0, 2.16, 5.344], [6.49, 2.057, 6.812], [6.508, 6.543, 6.89], [2.146, 2.193, 6.908], [2.126, 6.432, 6.904], [6.4, 4.231, 8.275], [6.781, 0.03, 8.446], [1.574, 4.353, 8.464], [2.136, 0.009, 8.415], [4.042, 4.007, 9.349], [4.466, 8.573, 9.64], [0.255, 0.397, 10.331], [7.555, 3.569, 10.561], [2.286, 5.504, 10.731], [4.695, 6.299, 10.986], [8.477, 6.274, 10.994], [3.988, 2.072, 11.256], [6.52, 5.472, 12.467], [8.272, 1.914, 12.449], [4.802, 0.055, 12.474], [2.184, 1.158, 12.653], [1.353, 7.285, 12.645], [5.752, 2.811, 12.665], [7.41, 8.02, 12.654], [0.486, 4.565, 12.663], [3.024, 3.745, 12.756], [3.773, 6.279, 13.078], [7.401, 3.699, 14.285], [6.521, 1.064, 14.279], [3.989, 1.923, 14.315], [8.216, 6.293, 14.335], [1.25, 2.843, 14.341], [0.46, 0.32, 14.338], [5.718, 7.17, 14.358], [4.9, 4.499, 14.344], [3.028, 8.159, 14.408], [2.015, 5.42, 14.429], [4.818, 0.258, 16.054], [7.38, 8.034, 16.06], [1.285, 7.207, 16.047], [3.908, 6.292, 15.938], [6.533, 5.418, 16.039], [0.416, 4.56, 16.094], [3.064, 3.69, 15.974], [5.662, 2.818, 16.038], [8.197, 1.985, 16.026], [2.181, 1.16, 16.066], [6.52, 1.126, 17.762], [5.629, 7.138, 17.719], [3.064, 8.014, 17.703], [2.209, 5.44, 17.689], [8.227, 6.306, 17.747], [7.345, 3.695, 17.762], [4.764, 4.578, 17.709], [3.911, 1.998, 17.724], [1.321, 2.856, 17.727], [0.454, 0.282, 17.755], [4.769, 0.249, 19.41], [7.365, 8.023, 19.428], [1.343, 7.162, 19.412], [3.909, 6.296, 19.427], [6.488, 5.437, 19.436], [0.466, 4.584, 19.426], [3.044, 3.722, 19.424], [5.624, 2.856, 19.438], [8.242, 1.997, 19.447], [2.191, 1.122, 19.419], [6.487, 1.109, 21.103], [5.632, 7.18, 21.125], [3.057, 8.04, 21.123], [2.192, 5.436, 21.144], [8.247, 6.318, 21.109], [7.357, 3.719, 21.123], [4.762, 4.574, 21.153], [3.908, 1.979, 21.116], [1.325, 2.849, 21.133], [0.466, 0.253, 21.117], [4.782, 0.263, 22.832], [7.382, 8.036, 22.826], [1.327, 7.193, 22.825], [3.911, 6.309, 22.823], [6.519, 5.463, 22.811], [0.441, 4.58, 22.796], [3.046, 3.682, 22.854], [5.637, 2.838, 22.822], [8.196, 1.969, 22.81], [2.18, 1.126, 22.822]]}}, {"contact_face": "(110)", "contact_strains_percent": [1.8, -4.0], "area_angstrom2": 111.9, "formula": "As47Cu95In42Pd38", "electron_barrier_eV": -0.34, "hole_barrier_eV": 0.59, "interface_energy_J_per_m2": 0.71, "depth_of_the_deepest_atom_whose_bonding_differs_from_the_bulks_angstrom": 4.5, "k_mesh": [4, 2, 1], "largest_force_eV_per_angstrom": 0.053, "relaxation_settled": true, "thickest_mixed_layer_angstrom": 0.6, "contact_atoms": 133, "contact_atoms_over_3.6_angstrom_from_the_semiconductors": 85, "structure_from_the_learned_potential": {"lattice_angstrom": [[8.638, 0.0, 0.0], [0.0, 12.957, 0.0], [2.705, 3.489, 36.641]], "species": ["Pd", "Pd", "Pd", "Pd", "Cu", "Cu", "Cu", "Pd", "Cu", "Cu", "Cu", "Pd", "Cu", "Cu", "Cu", "Cu", "Cu", "Cu", "Cu", "Cu", "Cu", "Cu", "Cu", "Cu", "Cu", "Cu", "Cu", "Cu", "Cu", "Pd", "Pd", "Pd", "Pd", "Pd", "As", "As", "Pd", "As", "Pd", "As", "As", "As", "In", "In", "In", "In", "In", "In", "As", "As", "As", "As", "As", "As", "In", "In", "In", "In", "In", "In", "As", "As", "As", "As", "As", "As", "In", "In", "In", "In", "In", "In", "As", "As", "As", "As", "As", "As", "In", "In", "In", "In", "In", "In", "As", "As", "As", "As", "As", "As", "In", "In", "In", "In", "In", "In", "As", "As", "As", "As", "As", "As", "In", "In", "In", "In", "In", "In", "As", "As", "As", "As", "As", "As", "In", "In", "In", "In", "In", "In", "Pd", "As", "As", "As", "As", "As", "Pd", "Pd", "Pd", "Pd", "Pd", "Pd", "Cu", "Cu", "Cu", "Cu", "Cu", "Cu", "Cu", "Cu", "Cu", "Cu", "Cu", "Cu", "Cu", "Cu", "Cu", "Cu", "Cu", "Cu", "Cu", "Cu", "Cu", "Cu", "Cu", "Pd", "Pd", "Cu", "Pd", "Pd", "Pd", "Pd", "Cu", "Cu", "Cu", "Cu", "Cu", "Cu", "Cu", "Cu", "Cu", "Cu", "Cu", "Cu", "Pd", "Cu", "Pd", "Cu", "Pd", "Cu", "Pd", "Cu", "Pd", "Cu", "Pd", "Cu", "Cu", "Cu", "Cu", "Cu", "Cu", "Cu", "Cu", "Cu", "Cu", "Cu", "Cu", "Cu", "Pd", "Cu", "Pd", "Cu", "Pd", "Cu", "Pd", "Cu", "Pd", "Cu", "Pd", "Cu", "Cu", "Cu", "Cu", "Cu", "Cu", "Cu", "Cu", "Cu", "Cu", "Cu", "Cu", "Cu"], "cartesian_positions_angstrom": [[4.0, 3.002, -13.742], [0.905, 11.737, -13.716], [1.085, 5.212, -13.674], [3.875, 9.524, -13.676], [2.482, 7.379, -13.63], [5.46, 5.18, -13.647], [8.215, 9.533, -13.641], [6.765, 0.915, -13.654], [8.294, 3.053, -13.658], [5.226, 11.721, -13.671], [2.451, 0.887, -13.677], [6.839, 7.36, -13.564], [3.343, 5.113, -12.467], [6.06, 9.564, -12.408], [3.041, 11.731, -12.436], [7.295, 11.687, -12.397], [1.674, 9.593, -12.358], [6.168, 3.095, -12.36], [1.863, 2.976, -12.376], [4.589, 7.268, -12.318], [4.536, 0.894, -12.346], [0.344, 0.94, -12.332], [7.614, 5.23, -12.274], [0.433, 7.367, -12.256], [4.051, 3.019, -11.112], [0.689, 11.759, -11.111], [4.077, 9.344, -11.1], [1.249, 5.168, -11.078], [6.8, 0.824, -10.99], [8.353, 3.097, -10.948], [8.108, 9.39, -10.874], [4.991, 11.834, -10.84], [5.575, 5.332, -10.73], [2.45, 0.699, -10.588], [6.07, 7.921, -10.417], [3.226, 6.252, -10.401], [1.97, 8.265, -10.146], [2.619, 10.902, -10.12], [8.125, 6.63, -9.886], [7.182, 11.512, -9.921], [6.144, 2.902, -9.874], [2.012, 3.001, -9.873], [0.404, 0.235, -8.67], [4.204, 0.064, -8.534], [8.342, 4.308, -8.488], [4.191, 8.631, -8.403], [4.148, 4.344, -8.403], [0.149, 8.826, -8.284], [4.314, 2.149, -6.88], [4.315, 6.482, -6.842], [4.327, 10.84, -6.901], [-0.014, 2.191, -6.898], [-0.03, 6.511, -6.942], [0.046, 11.01, -6.874], [6.478, 10.797, -5.344], [6.478, 2.16, -5.344], [6.478, 6.478, -5.344], [2.16, 10.797, -5.344], [2.16, 2.16, -5.344], [2.16, 6.478, -5.344], [6.478, 0.0, -3.818], [6.478, 4.319, -3.818], [6.478, 8.638, -3.818], [2.16, 0.0, -3.818], [2.16, 4.319, -3.818], [2.16, 8.638, -3.818], [0.0, 8.638, -2.29], [0.0, 0.0, -2.29], [0.0, 4.319, -2.29], [4.319, 8.638, -2.29], [4.319, 0.0, -2.29], [4.319, 4.319, -2.29], [0.0, 10.797, -0.764], [0.0, 2.16, -0.764], [0.0, 6.478, -0.764], [4.319, 10.797, -0.764], [4.319, 2.16, -0.764], [4.319, 6.478, -0.764], [2.16, 6.478, 0.764], [2.16, 10.797, 0.764], [2.16, 2.16, 0.764], [6.478, 6.478, 0.764], [6.478, 10.797, 0.764], [6.478, 2.16, 0.764], [2.16, 8.638, 2.29], [2.16, 0.0, 2.29], [2.16, 4.319, 2.29], [6.478, 8.638, 2.29], [6.478, 0.0, 2.29], [6.478, 4.319, 2.29], [4.319, 4.319, 3.818], [4.319, 8.638, 3.818], [4.319, 0.0, 3.818], [0.0, 4.319, 3.818], [0.0, 8.638, 3.818], [0.0, 0.0, 3.818], [4.319, 6.478, 5.344], [4.319, 10.797, 5.344], [4.319, 2.16, 5.344], [0.0, 6.478, 5.344], [0.0, 10.797, 5.344], [0.0, 2.16, 5.344], [6.479, 2.115, 6.836], [6.479, 6.485, 6.893], [6.48, 10.835, 6.863], [2.148, 2.11, 6.865], [2.153, 6.462, 6.832], [2.17, 10.942, 6.852], [2.234, 8.69, 8.239], [1.992, 4.305, 8.343], [6.639, 8.675, 8.395], [6.234, 4.219, 8.426], [6.525, 0.026, 8.459], [2.234, 0.053, 8.518], [4.393, 8.724, 9.715], [8.443, 4.206, 9.854], [0.247, 8.914, 9.904], [3.971, 4.023, 10.018], [0.028, 12.969, 10.136], [4.477, 0.359, 10.181], [6.243, 2.669, 10.727], [3.208, 10.922, 11.229], [7.134, 10.752, 11.326], [0.158, 6.564, 11.307], [1.508, 2.152, 11.32], [4.378, 6.473, 11.318], [0.874, 10.854, 12.008], [3.818, 2.178, 12.117], [6.58, 0.153, 12.193], [3.739, 8.74, 12.358], [0.869, 4.344, 12.361], [6.592, 6.556, 12.398], [2.325, 0.038, 12.45], [5.196, 4.369, 12.447], [8.03, 8.715, 12.492], [2.274, 6.559, 12.479], [8.053, 2.201, 12.467], [5.147, 10.942, 12.592], [5.892, 2.253, 13.654], [0.125, 12.971, 13.685], [7.383, 10.882, 13.758], [4.49, 0.135, 13.749], [2.953, 10.876, 13.764], [7.351, 4.393, 13.744], [1.584, 8.76, 13.767], [3.018, 4.339, 13.75], [1.637, 2.201, 13.762], [5.874, 8.703, 13.802], [0.128, 6.55, 13.794], [4.444, 6.556, 13.802], [6.621, 0.076, 15.014], [3.764, 2.222, 15.016], [0.854, 10.875, 15.06], [3.725, 8.723, 15.076], [0.866, 4.381, 15.054], [8.056, 2.218, 15.047], [5.187, 4.378, 15.058], [6.615, 6.549, 15.074], [2.298, 0.066, 15.075], [8.062, 8.713, 15.099], [2.294, 6.552, 15.092], [5.172, 10.883, 15.127], [5.896, 2.218, 16.36], [7.342, 4.382, 16.369], [5.902, 8.71, 16.4], [7.344, 10.873, 16.397], [3.021, 4.387, 16.364], [4.466, 6.548, 16.39], [0.13, 0.061, 16.363], [1.575, 2.229, 16.364], [3.008, 10.872, 16.406], [4.454, 0.079, 16.386], [0.14, 6.544, 16.391], [1.583, 8.713, 16.399], [3.723, 2.233, 17.678], [5.176, 4.388, 17.69], [3.749, 8.713, 17.716], [5.179, 10.87, 17.747], [0.861, 4.383, 17.692], [2.309, 6.549, 17.71], [6.612, 0.065, 17.698], [8.045, 2.226, 17.684], [0.86, 10.868, 17.733], [2.286, 0.074, 17.713], [6.631, 6.543, 17.701], [8.066, 8.707, 17.726], [4.444, 0.071, 19.028], [5.866, 2.226, 18.997], [4.479, 6.551, 19.012], [5.919, 8.708, 19.033], [1.55, 2.224, 19.006], [3.014, 4.392, 19.005], [7.346, 10.865, 19.056], [0.126, 0.062, 19.025], [1.598, 8.714, 19.031], [3.021, 10.872, 19.056], [7.333, 4.378, 19.001], [0.164, 6.542, 19.016], [2.279, 0.077, 20.35], [3.685, 2.249, 20.309], [2.336, 6.557, 20.33], [3.761, 8.715, 20.341], [8.009, 2.212, 20.314], [0.851, 4.387, 20.324], [5.19, 10.866, 20.377], [6.6, 0.059, 20.338], [8.094, 8.696, 20.352], [0.868, 10.865, 20.394], [5.169, 4.388, 20.326], [6.65, 6.532, 20.307], [3.03, 10.879, 21.705], [4.426, 0.081, 21.666], [2.992, 4.415, 21.645], [4.5, 6.544, 21.652], [0.119, 0.055, 21.673], [1.485, 2.232, 21.642], [5.941, 8.687, 21.643], [7.366, 10.838, 21.716], [0.207, 6.544, 21.637], [1.625, 8.716, 21.681], [5.82, 2.212, 21.623], [7.337, 4.348, 21.629]]}, "structure_relaxed_in_r2scan": {"lattice_angstrom": [[8.638, 0.0, 0.0], [0.0, 12.957, 0.0], [2.712, 3.488, 36.643]], "species": ["Pd", "Pd", "Pd", "Pd", "Cu", "Cu", "Cu", "Pd", "Cu", "Cu", "Cu", "Pd", "Cu", "Cu", "Cu", "Cu", "Cu", "Cu", "Cu", "Cu", "Cu", "Cu", "Cu", "Cu", "Cu", "Cu", "Cu", "Cu", "Cu", "Pd", "Pd", "Pd", "Pd", "Pd", "As", "As", "Pd", "As", "Pd", "As", "As", "As", "In", "In", "In", "In", "In", "In", "As", "As", "As", "As", "As", "As", "In", "In", "In", "In", "In", "In", "As", "As", "As", "As", "As", "As", "In", "In", "In", "In", "In", "In", "As", "As", "As", "As", "As", "As", "In", "In", "In", "In", "In", "In", "As", "As", "As", "As", "As", "As", "In", "In", "In", "In", "In", "In", "As", "As", "As", "As", "As", "As", "In", "In", "In", "In", "In", "In", "As", "As", "As", "As", "As", "As", "In", "In", "In", "In", "In", "In", "Pd", "As", "As", "As", "As", "As", "Pd", "Pd", "Pd", "Pd", "Pd", "Pd", "Cu", "Cu", "Cu", "Cu", "Cu", "Cu", "Cu", "Cu", "Cu", "Cu", "Cu", "Cu", "Cu", "Cu", "Cu", "Cu", "Cu", "Cu", "Cu", "Cu", "Cu", "Cu", "Cu", "Pd", "Pd", "Cu", "Pd", "Pd", "Pd", "Pd", "Cu", "Cu", "Cu", "Cu", "Cu", "Cu", "Cu", "Cu", "Cu", "Cu", "Cu", "Cu", "Pd", "Cu", "Pd", "Cu", "Pd", "Cu", "Pd", "Cu", "Pd", "Cu", "Pd", "Cu", "Cu", "Cu", "Cu", "Cu", "Cu", "Cu", "Cu", "Cu", "Cu", "Cu", "Cu", "Cu", "Pd", "Cu", "Pd", "Cu", "Pd", "Cu", "Pd", "Cu", "Pd", "Cu", "Pd", "Cu", "Cu", "Cu", "Cu", "Cu", "Cu", "Cu", "Cu", "Cu", "Cu", "Cu", "Cu", "Cu"], "cartesian_positions_angstrom": [[3.972, 3.005, -13.737], [0.911, 11.739, -13.709], [1.073, 5.227, -13.693], [3.867, 9.53, -13.674], [2.459, 7.394, -13.644], [5.45, 5.171, -13.651], [8.206, 9.532, -13.646], [6.76, 0.914, -13.657], [8.274, 3.065, -13.654], [5.241, 11.728, -13.677], [2.444, 0.892, -13.665], [6.815, 7.362, -13.561], [3.331, 5.115, -12.484], [6.048, 9.586, -12.417], [3.063, 11.734, -12.46], [7.312, 11.686, -12.408], [1.67, 9.591, -12.371], [6.144, 3.096, -12.38], [1.824, 2.983, -12.378], [4.55, 7.273, -12.343], [4.534, 0.9, -12.347], [0.33, 0.957, -12.336], [7.6, 5.232, -12.311], [0.422, 7.379, -12.277], [4.026, 3.035, -11.109], [0.713, 11.727, -11.127], [4.057, 9.347, -11.094], [1.222, 5.153, -11.12], [6.787, 0.85, -11.028], [8.302, 3.119, -10.94], [8.117, 9.424, -10.906], [5.035, 11.824, -10.875], [5.578, 5.331, -10.764], [2.446, 0.714, -10.601], [6.07, 7.899, -10.475], [3.189, 6.223, -10.403], [1.969, 8.252, -10.155], [2.697, 11.021, -10.137], [8.13, 6.654, -9.944], [7.221, 11.586, -9.911], [6.106, 2.885, -9.86], [1.971, 3.011, -9.853], [0.472, 0.245, -8.679], [4.267, 0.083, -8.578], [8.344, 4.338, -8.502], [4.146, 8.606, -8.437], [4.151, 4.34, -8.419], [0.148, 8.834, -8.313], [4.317, 2.15, -6.869], [4.321, 6.475, -6.834], [4.327, 10.829, -6.92], [-0.021, 2.209, -6.894], [-0.031, 6.528, -6.915], [0.051, 11.024, -6.874], [6.478, 10.797, -5.344], [6.478, 2.16, -5.344], [6.478, 6.478, -5.344], [2.16, 10.797, -5.344], [2.16, 2.16, -5.344], [2.16, 6.478, -5.344], [6.478, 0.0, -3.818], [6.478, 4.319, -3.818], [6.478, 8.638, -3.818], [2.16, 0.0, -3.818], [2.16, 4.319, -3.818], [2.16, 8.638, -3.818], [0.0, 8.638, -2.29], [0.0, 0.0, -2.29], [0.0, 4.319, -2.29], [4.319, 8.638, -2.29], [4.319, 0.0, -2.29], [4.319, 4.319, -2.29], [0.0, 10.797, -0.764], [0.0, 2.16, -0.764], [0.0, 6.478, -0.764], [4.319, 10.797, -0.764], [4.319, 2.16, -0.764], [4.319, 6.478, -0.764], [2.16, 6.478, 0.764], [2.16, 10.797, 0.764], [2.16, 2.16, 0.764], [6.478, 6.478, 0.764], [6.478, 10.797, 0.764], [6.478, 2.16, 0.764], [2.16, 8.638, 2.29], [2.16, 0.0, 2.29], [2.16, 4.319, 2.29], [6.478, 8.638, 2.29], [6.478, 0.0, 2.29], [6.478, 4.319, 2.29], [4.319, 4.319, 3.818], [4.319, 8.638, 3.818], [4.319, 0.0, 3.818], [0.0, 4.319, 3.818], [0.0, 8.638, 3.818], [0.0, 0.0, 3.818], [4.319, 6.478, 5.344], [4.319, 10.797, 5.344], [4.319, 2.16, 5.344], [0.0, 6.478, 5.344], [0.0, 10.797, 5.344], [0.0, 2.16, 5.344], [6.48, 2.113, 6.866], [6.483, 6.481, 6.924], [6.481, 10.829, 6.879], [2.149, 2.098, 6.875], [2.156, 6.451, 6.837], [2.172, 10.947, 6.863], [2.263, 8.682, 8.229], [1.981, 4.303, 8.343], [6.679, 8.677, 8.42], [6.196, 4.22, 8.45], [6.531, 0.01, 8.47], [2.243, 0.046, 8.524], [4.418, 8.727, 9.744], [8.422, 4.252, 9.874], [0.316, 8.962, 9.949], [3.926, 4.022, 10.085], [0.03, 12.943, 10.168], [4.492, 0.342, 10.235], [6.225, 2.647, 10.704], [3.167, 10.913, 11.236], [7.081, 10.706, 11.335], [0.203, 6.594, 11.326], [1.46, 2.153, 11.28], [4.406, 6.458, 11.331], [0.825, 10.882, 12.01], [3.801, 2.182, 12.157], [6.593, 0.129, 12.232], [3.76, 8.728, 12.368], [0.846, 4.353, 12.369], [6.616, 6.538, 12.38], [2.323, 0.045, 12.465], [5.198, 4.351, 12.478], [8.034, 8.715, 12.518], [2.298, 6.561, 12.48], [8.042, 2.215, 12.492], [5.125, 10.935, 12.607], [5.884, 2.238, 13.667], [0.115, 12.978, 13.706], [7.362, 10.896, 13.778], [4.488, 0.132, 13.76], [2.934, 10.87, 13.769], [7.345, 4.397, 13.77], [1.586, 8.759, 13.763], [3.008, 4.338, 13.754], [1.63, 2.205, 13.763], [5.883, 8.705, 13.811], [0.131, 6.548, 13.809], [4.471, 6.554, 13.813], [6.614, 0.078, 15.025], [3.755, 2.219, 15.02], [0.841, 10.882, 15.049], [3.728, 8.719, 15.064], [0.864, 4.386, 15.052], [8.048, 2.224, 15.056], [5.183, 4.37, 15.069], [6.621, 6.551, 15.068], [2.294, 0.067, 15.073], [8.067, 8.721, 15.107], [2.301, 6.553, 15.082], [5.153, 10.888, 15.128], [5.893, 2.216, 16.366], [7.34, 4.383, 16.37], [5.901, 8.715, 16.395], [7.329, 10.875, 16.394], [3.019, 4.389, 16.362], [4.463, 6.548, 16.391], [0.126, 0.067, 16.363], [1.574, 2.228, 16.366], [2.997, 10.874, 16.406], [4.448, 0.081, 16.387], [0.146, 6.546, 16.389], [1.587, 8.713, 16.39], [3.723, 2.23, 17.68], [5.174, 4.389, 17.695], [3.747, 8.716, 17.71], [5.172, 10.871, 17.745], [0.858, 4.386, 17.69], [2.307, 6.548, 17.704], [6.604, 0.068, 17.707], [8.052, 2.222, 17.692], [0.849, 10.869, 17.721], [2.28, 0.074, 17.715], [6.628, 6.544, 17.692], [8.065, 8.708, 17.728], [4.439, 0.073, 19.031], [5.868, 2.229, 19.0], [4.475, 6.553, 19.012], [5.918, 8.711, 19.029], [1.553, 2.228, 19.008], [3.014, 4.394, 19.005], [7.339, 10.868, 19.054], [0.124, 0.063, 19.022], [1.594, 8.714, 19.028], [3.012, 10.872, 19.052], [7.332, 4.374, 19.005], [0.157, 6.541, 19.012], [2.276, 0.075, 20.35], [3.689, 2.252, 20.316], [2.325, 6.559, 20.33], [3.762, 8.71, 20.337], [8.012, 2.213, 20.324], [0.855, 4.38, 20.326], [5.179, 10.868, 20.373], [6.601, 0.059, 20.346], [8.09, 8.697, 20.354], [0.86, 10.868, 20.391], [5.169, 4.391, 20.33], [6.642, 6.534, 20.306], [3.013, 10.887, 21.709], [4.427, 0.09, 21.659], [2.996, 4.415, 21.656], [4.488, 6.549, 21.652], [0.118, 0.052, 21.677], [1.496, 2.23, 21.646], [5.939, 8.688, 21.64], [7.359, 10.839, 21.711], [0.192, 6.536, 21.634], [1.618, 8.719, 21.676], [5.829, 2.221, 21.626], [7.338, 4.358, 21.634]]}}, {"contact_face": "(110)", "contact_strains_percent": [3.5, -5.5], "area_angstrom2": 93.3, "formula": "As39Cu81In40Pd33", "electron_barrier_eV": -0.43, "hole_barrier_eV": 0.68, "interface_energy_J_per_m2": 0.7, "rough_electron_barriers_at_the_semiconductors_upper_and_lower_faces_from_the_field_in_its_middle_eV": [-0.3, -0.56], "k_mesh": [4, 2, 1], "largest_force_eV_per_angstrom": 0.095, "relaxation_settled": true, "thickest_mixed_layer_angstrom": 1.9, "contact_atoms": 114, "contact_atoms_over_3.6_angstrom_from_the_semiconductors": 76, "structure_from_the_learned_potential": {"lattice_angstrom": [[4.319, 4.319, 0.0], [-12.957, 8.638, 0.0], [6.884, -2.891, 38.843]], "species": ["Cu", "Cu", "Pd", "Cu", "Pd", "Pd", "Pd", "Pd", "Cu", "Cu", "Cu", "Cu", "Cu", "Cu", "Cu", "Cu", "Cu", "Cu", "Cu", "Cu", "Pd", "Pd", "Cu", "Cu", "Cu", "Cu", "Cu", "Pd", "Pd", "Pd", "In", "In", "In", "In", "In", "Pd", "Pd", "As", "As", "As", "As", "As", "In", "In", "In", "In", "In", "As", "As", "As", "As", "As", "In", "In", "In", "In", "In", "As", "As", "As", "As", "As", "In", "In", "In", "In", "In", "As", "As", "As", "As", "As", "In", "In", "In", "In", "In", "As", "As", "As", "As", "As", "In", "In", "In", "In", "In", "As", "As", "As", "As", "As", "In", "In", "In", "In", "In", "As", "As", "As", "As", "As", "In", "In", "In", "In", "Pd", "In", "Cu", "As", "As", "As", "Cu", "As", "Pd", "Pd", "Pd", "Pd", "Pd", "Cu", "Cu", "Cu", "Cu", "Cu", "Cu", "Cu", "Cu", "Cu", "Cu", "Cu", "Cu", "Cu", "Cu", "Pd", "Cu", "Cu", "Cu", "Cu", "Pd", "Pd", "Pd", "Cu", "Pd", "Cu", "Cu", "Cu", "Cu", "Cu", "Cu", "Cu", "Cu", "Cu", "Cu", "Pd", "Cu", "Pd", "Cu", "Pd", "Cu", "Pd", "Cu", "Pd", "Cu", "Cu", "Cu", "Cu", "Cu", "Cu", "Cu", "Cu", "Cu", "Cu", "Cu", "Pd", "Cu", "Pd", "Cu", "Pd", "Cu", "Pd", "Cu", "Pd", "Cu", "Cu", "Cu", "Cu", "Cu", "Cu", "Cu", "Cu", "Cu", "Cu", "Cu"], "cartesian_positions_angstrom": [[-0.371, 1.726, -15.825], [0.409, 6.892, -15.813], [0.022, 4.308, -15.8], [-6.47, 8.628, -15.781], [-9.389, 12.102, -15.777], [-3.535, 5.154, -15.758], [-10.279, 6.921, -15.753], [-6.976, 6.014, -15.74], [-9.833, 9.523, -15.739], [-3.101, 7.734, -15.72], [1.984, 5.174, -14.508], [-1.943, 3.448, -14.502], [-8.321, 7.842, -14.453], [1.602, 2.592, -14.488], [-1.564, 6.025, -14.479], [-4.622, 9.414, -14.447], [-7.866, 10.385, -14.406], [-5.509, 4.282, -14.407], [-11.736, 8.656, -14.418], [-5.07, 6.871, -14.396], [-0.395, 1.74, -13.229], [0.432, 6.882, -13.221], [-9.43, 12.136, -13.191], [0.023, 4.311, -13.202], [-3.497, 5.123, -13.176], [-10.069, 6.906, -13.079], [-7.196, 6.032, -13.069], [-3.142, 7.735, -12.963], [-9.785, 9.518, -12.965], [-6.474, 8.629, -12.868], [1.485, 2.492, -11.557], [-1.449, 6.119, -11.555], [-5.122, 6.686, -11.52], [-7.815, 10.578, -11.518], [-2.139, 2.141, -11.326], [-4.462, 4.117, -10.882], [0.149, 0.188, -10.885], [-2.566, 8.912, -10.863], [-10.378, 8.345, -10.864], [-6.473, 8.624, -10.146], [-2.075, 4.302, -9.803], [2.074, 4.306, -9.796], [-4.278, 8.776, -8.625], [-8.676, 8.493, -8.629], [-4.356, 4.438, -8.301], [-12.924, 8.508, -8.301], [-0.005, 4.313, -8.171], [0.01, 2.069, -6.838], [-8.638, 6.476, -6.931], [-8.631, 10.622, -6.931], [-0.009, 6.558, -6.84], [-4.323, 6.643, -6.932], [-6.478, 10.797, -5.344], [-2.16, 6.478, -5.344], [-6.478, 6.478, -5.344], [2.16, 2.16, -5.344], [-2.16, 2.16, -5.344], [-10.797, 8.638, -3.818], [-6.478, 4.319, -3.818], [-6.478, 8.638, -3.818], [2.16, 4.319, -3.818], [-2.16, 4.319, -3.818], [-4.319, 8.638, -2.29], [0.0, 4.319, -2.29], [-4.319, 4.319, -2.29], [-8.638, 8.638, -2.29], [0.0, 0.0, -2.29], [-8.638, 6.478, -0.764], [0.0, 6.478, -0.764], [-4.319, 6.478, -0.764], [-8.638, 10.797, -0.764], [0.0, 2.16, -0.764], [-2.16, 6.478, 0.764], [2.16, 2.16, 0.764], [-2.16, 2.16, 0.764], [-6.478, 6.478, 0.764], [-6.478, 10.797, 0.764], [-6.478, 4.319, 2.29], [2.16, 4.319, 2.29], [-2.16, 4.319, 2.29], [-6.478, 8.638, 2.29], [-10.797, 8.638, 2.29], [0.0, 4.319, 3.818], [-8.638, 8.638, 3.818], [0.0, 0.0, 3.818], [-4.319, 4.319, 3.818], [-4.319, 8.638, 3.818], [0.0, 6.478, 5.344], [-8.638, 10.797, 5.344], [0.0, 2.16, 5.344], [-4.319, 6.478, 5.344], [-8.638, 6.478, 5.344], [2.135, 2.152, 6.915], [-6.489, 6.513, 6.864], [-6.456, 10.883, 6.804], [-2.153, 2.112, 6.901], [-2.157, 6.457, 6.796], [-2.323, 4.351, 8.346], [-2.183, 8.615, 8.337], [-10.648, 8.606, 8.443], [-6.481, 8.727, 8.391], [2.145, 4.294, 8.509], [-8.427, 12.473, 9.979], [-0.306, 4.517, 9.97], [-4.294, 8.518, 9.924], [-4.45, 4.61, 9.996], [-6.281, 6.638, 9.992], [-8.487, 9.121, 10.093], [2.07, 4.241, 11.053], [-2.027, 2.373, 11.342], [1.527, 1.71, 11.333], [-8.508, 6.583, 11.334], [-4.269, 6.68, 11.783], [-1.922, 6.378, 11.876], [-9.16, 10.846, 12.042], [-6.87, 4.645, 12.173], [-6.272, 10.058, 12.33], [-3.479, 4.17, 12.417], [-0.0, 3.257, 12.44], [-9.994, 8.343, 12.445], [0.391, 5.804, 12.455], [-0.318, 0.554, 12.5], [-6.54, 7.423, 12.498], [-4.589, 8.359, 13.695], [2.038, 3.989, 13.758], [-11.293, 10.094, 13.765], [-7.574, 11.77, 13.804], [-8.523, 6.543, 13.791], [-8.061, 9.185, 13.82], [-1.928, 2.304, 13.827], [-1.076, 7.492, 13.827], [-5.118, 5.685, 13.824], [-1.525, 4.881, 13.852], [-3.109, 6.607, 15.026], [-6.115, 10.045, 15.101], [-7.003, 4.858, 15.09], [-9.456, 10.927, 15.124], [0.05, 3.152, 15.101], [-6.525, 7.466, 15.096], [-0.363, 0.572, 15.112], [0.453, 5.722, 15.113], [-3.477, 4.01, 15.122], [-9.965, 8.318, 15.159], [-8.455, 6.578, 16.427], [-8.018, 9.175, 16.48], [-5.004, 5.732, 16.418], [-4.576, 8.324, 16.428], [-7.572, 11.782, 16.49], [-11.423, 10.074, 16.445], [1.984, 4.011, 16.415], [-1.924, 2.288, 16.416], [-1.527, 4.891, 16.423], [-1.122, 7.451, 16.4], [-6.064, 10.047, 17.784], [-9.957, 8.32, 17.801], [-6.925, 4.871, 17.752], [-6.5, 7.457, 17.761], [-9.52, 10.912, 17.801], [-0.436, 0.557, 17.773], [0.009, 3.152, 17.743], [0.432, 5.739, 17.739], [-3.473, 4.005, 17.736], [-3.047, 6.602, 17.72], [-4.526, 8.326, 19.088], [-8.426, 6.598, 19.103], [-1.084, 7.467, 19.057], [-4.956, 5.741, 19.075], [-8.011, 9.18, 19.118], [-7.593, 11.773, 19.125], [-11.486, 10.047, 19.112], [1.923, 4.006, 19.082], [-1.947, 2.286, 19.06], [-1.522, 4.874, 19.052], [-6.457, 7.467, 20.41], [-6.056, 10.052, 20.421], [-2.993, 6.611, 20.402], [-6.875, 4.879, 20.41], [-9.972, 8.316, 20.431], [-9.566, 10.909, 20.442], [-0.49, 0.539, 20.434], [-0.031, 3.138, 20.411], [0.421, 5.737, 20.38], [-3.452, 4.016, 20.398], [-4.906, 5.753, 21.741], [-4.486, 8.343, 21.738], [-1.505, 4.879, 21.708], [-1.034, 7.478, 21.74], [-8.407, 6.59, 21.724], [-8.017, 9.196, 21.734], [-7.626, 11.763, 21.756], [-11.53, 10.035, 21.765], [1.867, 3.994, 21.758], [-1.979, 2.276, 21.716]]}, "structure_relaxed_in_r2scan": {"lattice_angstrom": [[4.319, 4.319, 0.0], [-12.957, 8.638, 0.0], [6.881, -2.892, 38.811]], "species": ["Cu", "Cu", "Pd", "Cu", "Pd", "Pd", "Pd", "Pd", "Cu", "Cu", "Cu", "Cu", "Cu", "Cu", "Cu", "Cu", "Cu", "Cu", "Cu", "Cu", "Pd", "Pd", "Cu", "Cu", "Cu", "Cu", "Cu", "Pd", "Pd", "Pd", "In", "In", "In", "In", "In", "Pd", "Pd", "As", "As", "As", "As", "As", "In", "In", "In", "In", "In", "As", "As", "As", "As", "As", "In", "In", "In", "In", "In", "As", "As", "As", "As", "As", "In", "In", "In", "In", "In", "As", "As", "As", "As", "As", "In", "In", "In", "In", "In", "As", "As", "As", "As", "As", "In", "In", "In", "In", "In", "As", "As", "As", "As", "As", "In", "In", "In", "In", "In", "As", "As", "As", "As", "As", "In", "In", "In", "In", "Pd", "In", "Cu", "As", "As", "As", "Cu", "As", "Pd", "Pd", "Pd", "Pd", "Pd", "Cu", "Cu", "Cu", "Cu", "Cu", "Cu", "Cu", "Cu", "Cu", "Cu", "Cu", "Cu", "Cu", "Cu", "Pd", "Cu", "Cu", "Cu", "Cu", "Pd", "Pd", "Pd", "Cu", "Pd", "Cu", "Cu", "Cu", "Cu", "Cu", "Cu", "Cu", "Cu", "Cu", "Cu", "Pd", "Cu", "Pd", "Cu", "Pd", "Cu", "Pd", "Cu", "Pd", "Cu", "Cu", "Cu", "Cu", "Cu", "Cu", "Cu", "Cu", "Cu", "Cu", "Cu", "Pd", "Cu", "Pd", "Cu", "Pd", "Cu", "Pd", "Cu", "Pd", "Cu", "Cu", "Cu", "Cu", "Cu", "Cu", "Cu", "Cu", "Cu", "Cu", "Cu"], "cartesian_positions_angstrom": [[-0.376, 1.724, -15.814], [0.415, 6.889, -15.804], [0.018, 4.306, -15.804], [-6.468, 8.628, -15.738], [-9.404, 12.1, -15.771], [-3.525, 5.152, -15.748], [-10.291, 6.912, -15.73], [-6.96, 6.024, -15.714], [-9.844, 9.516, -15.736], [-3.087, 7.739, -15.712], [1.981, 5.174, -14.498], [-1.946, 3.446, -14.493], [-8.343, 7.84, -14.425], [1.585, 2.601, -14.482], [-1.552, 6.014, -14.47], [-4.595, 9.418, -14.421], [-7.896, 10.383, -14.385], [-5.494, 4.274, -14.416], [-11.756, 8.662, -14.433], [-5.036, 6.872, -14.373], [-0.397, 1.733, -13.214], [0.432, 6.887, -13.206], [-9.428, 12.139, -13.194], [0.021, 4.308, -13.21], [-3.5, 5.121, -13.178], [-10.141, 6.922, -13.1], [-7.123, 6.022, -13.087], [-3.088, 7.729, -12.959], [-9.846, 9.532, -12.977], [-6.469, 8.629, -12.901], [1.487, 2.542, -11.563], [-1.457, 6.064, -11.566], [-5.077, 6.744, -11.494], [-7.863, 10.517, -11.504], [-2.142, 2.145, -11.299], [-4.593, 4.133, -10.92], [0.278, 0.164, -10.92], [-2.655, 9.021, -10.86], [-10.294, 8.246, -10.875], [-6.47, 8.633, -10.107], [-2.088, 4.291, -9.763], [2.085, 4.321, -9.759], [-4.272, 8.786, -8.626], [-8.675, 8.479, -8.635], [-4.377, 4.435, -8.342], [-12.903, 8.512, -8.341], [-0.004, 4.313, -8.161], [0.009, 2.061, -6.825], [-8.637, 6.477, -6.908], [-8.634, 10.628, -6.927], [-0.01, 6.568, -6.827], [-4.323, 6.637, -6.926], [-6.478, 10.797, -5.344], [-2.16, 6.478, -5.344], [-6.478, 6.478, -5.344], [2.16, 2.16, -5.344], [-2.16, 2.16, -5.344], [-10.797, 8.638, -3.818], [-6.478, 4.319, -3.818], [-6.478, 8.638, -3.818], [2.16, 4.319, -3.818], [-2.16, 4.319, -3.818], [-4.319, 8.638, -2.29], [0.0, 4.319, -2.29], [-4.319, 4.319, -2.29], [-8.638, 8.638, -2.29], [0.0, 0.0, -2.29], [-8.638, 6.478, -0.764], [0.0, 6.478, -0.764], [-4.319, 6.478, -0.764], [-8.638, 10.797, -0.764], [0.0, 2.16, -0.764], [-2.16, 6.478, 0.764], [2.16, 2.16, 0.764], [-2.16, 2.16, 0.764], [-6.478, 6.478, 0.764], [-6.478, 10.797, 0.764], [-6.478, 4.319, 2.29], [2.16, 4.319, 2.29], [-2.16, 4.319, 2.29], [-6.478, 8.638, 2.29], [-10.797, 8.638, 2.29], [0.0, 4.319, 3.818], [-8.638, 8.638, 3.818], [0.0, 0.0, 3.818], [-4.319, 4.319, 3.818], [-4.319, 8.638, 3.818], [0.0, 6.478, 5.344], [-8.638, 10.797, 5.344], [0.0, 2.16, 5.344], [-4.319, 6.478, 5.344], [-8.638, 6.478, 5.344], [2.131, 2.135, 6.93], [-6.494, 6.503, 6.879], [-6.453, 10.885, 6.827], [-2.149, 2.116, 6.916], [-2.15, 6.456, 6.804], [-2.315, 4.365, 8.362], [-2.156, 8.596, 8.326], [-10.634, 8.598, 8.464], [-6.473, 8.719, 8.368], [2.143, 4.295, 8.486], [-8.44, 12.46, 9.986], [-0.277, 4.51, 9.996], [-4.255, 8.507, 9.925], [-4.446, 4.651, 10.029], [-6.254, 6.698, 10.095], [-8.428, 9.145, 10.143], [2.076, 4.185, 11.101], [-2.058, 2.352, 11.337], [1.502, 1.676, 11.334], [-8.535, 6.566, 11.31], [-4.286, 6.698, 11.837], [-1.967, 6.404, 11.971], [-9.171, 10.842, 12.078], [-6.932, 4.663, 12.259], [-6.266, 10.03, 12.358], [-3.438, 4.173, 12.443], [-0.02, 3.271, 12.43], [-9.95, 8.329, 12.468], [0.363, 5.843, 12.482], [-0.345, 0.558, 12.508], [-6.576, 7.388, 12.567], [-4.634, 8.352, 13.746], [2.022, 3.994, 13.759], [-11.306, 10.094, 13.768], [-7.571, 11.766, 13.805], [-8.547, 6.533, 13.812], [-8.055, 9.203, 13.854], [-1.917, 2.319, 13.849], [-1.05, 7.528, 13.865], [-5.118, 5.684, 13.856], [-1.504, 4.867, 13.903], [-3.102, 6.615, 15.012], [-6.122, 10.045, 15.126], [-7.014, 4.864, 15.101], [-9.469, 10.927, 15.116], [0.059, 3.149, 15.101], [-6.552, 7.457, 15.128], [-0.371, 0.565, 15.105], [0.462, 5.731, 15.127], [-3.461, 4.015, 15.144], [-9.972, 8.318, 15.158], [-8.471, 6.58, 16.45], [-8.028, 9.174, 16.485], [-4.994, 5.729, 16.418], [-4.586, 8.322, 16.428], [-7.586, 11.78, 16.484], [-11.431, 10.071, 16.447], [1.981, 4.018, 16.415], [-1.919, 2.292, 16.429], [-1.519, 4.898, 16.441], [-1.127, 7.459, 16.417], [-6.077, 10.047, 17.782], [-9.969, 8.32, 17.798], [-6.927, 4.87, 17.746], [-6.507, 7.454, 17.771], [-9.53, 10.914, 17.792], [-0.438, 0.559, 17.772], [0.01, 3.157, 17.746], [0.441, 5.74, 17.752], [-3.47, 4.003, 17.742], [-3.047, 6.601, 17.713], [-4.533, 8.327, 19.078], [-8.434, 6.594, 19.101], [-1.086, 7.464, 19.058], [-4.96, 5.741, 19.066], [-8.021, 9.183, 19.115], [-7.602, 11.77, 19.118], [-11.489, 10.051, 19.112], [1.922, 4.009, 19.087], [-1.944, 2.285, 19.066], [-1.519, 4.878, 19.058], [-6.462, 7.462, 20.4], [-6.062, 10.051, 20.405], [-3.003, 6.612, 20.392], [-6.879, 4.875, 20.397], [-9.981, 8.316, 20.417], [-9.567, 10.912, 20.43], [-0.488, 0.544, 20.43], [-0.034, 3.143, 20.413], [0.422, 5.744, 20.394], [-3.449, 4.017, 20.398], [-4.914, 5.747, 21.728], [-4.493, 8.336, 21.715], [-1.508, 4.885, 21.71], [-1.045, 7.477, 21.73], [-8.417, 6.599, 21.709], [-8.02, 9.185, 21.719], [-7.629, 11.768, 21.741], [-11.526, 10.041, 21.754], [1.873, 3.997, 21.752], [-1.976, 2.275, 21.722]]}}], "notes_on_the_results": {"notes": ["in cell 2 the two interfaces together are rich in the semiconductor's anions, as the search could choose among a face's endings and add atoms; a real contact with fewer to draw on could have another barrier", "at electron barriers under 0.11 eV the Fermi level is inside r²SCAN's own conduction band, whose electrons may hold the barrier up", "in 1 of its 3 cells the two crystals have mixed, so the interface isn't abrupt: the barrier there is that of the mixed layer found, and not of the contact's own crystal and face, and the interface energy includes the heat of that reaction, as far as this thin cell and short search let it go", "the search could add or remove atoms at the chemical potentials given, as if from a reservoir, and the interface energy includes what that gained; had the two crystals been their only source, with pure elements left over, the same cells would give 0.85 J/m², or less if those elements reacted in turn"]}, "run_times": ["structure search with the learned potential PET-MAD, 3 runs (158 to 222 atoms): 1,089 to 1,300 s each on 16 vCPUs (AMD EPYC).", "r²SCAN relaxation in our DFT code (158 atoms): 294 s on 16 vCPUs (AMD EPYC).", "r²SCAN single point in our DFT code (158 atoms): 784 s on 60 vCPUs (AMD EPYC).", "r²SCAN relaxation in our DFT code, 2 runs (193 to 222 atoms): 380 to 600 s each on 60 vCPUs (AMD EPYC).", "r²SCAN single point in our DFT code, 2 runs (193 to 222 atoms): 244 to 397 s each on 60 vCPUs (AMD EPYC)."]}